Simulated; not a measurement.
{"formula": "SrS", "space_group": "Fm-3m", "property": "effective masses", "method": {"name": "r²SCAN+rVV10 without spin–orbit coupling or phonons, as the bare bands' conductivity masses, averaged over each edge's carriers at 300 K", "program": "The DFT code and BoltzTraP2 26.3.1", "known_error": "In our tests against HSE06 with spin–orbit coupling, r²SCAN's mean masses were 8% off for the electrons of 12 semiconductors and 13% off for the holes of nine, which were mostly too light."}, "notes": ["The distance to the next band is the least at one k-point, among the states within 0.1 eV of the edge.", "Spin–orbit coupling splits a degenerate valence top, and in our tests on nine cubic crystals made the holes' density-of-states mass 1.8 times lighter.", "The remaining notes are on the crystal's structure and ground state.", "The gap in r²SCAN+rVV10 is typically 20 to 30% too narrow, by our tests."], "values": {"electron_mass_mₑ": 0.42, "electron_density_of_states_mass_mₑ": 1.0, "effective_density_of_conduction_states_at_300_K_per_cm3": 2.6e+19, "conduction_bottom_at": "X", "distance_to_the_next_conduction_band_eV": 3.81, "hole_mass_mₑ": 0.93, "hole_density_of_states_mass_mₑ": 2.1, "effective_density_of_valence_states_at_300_K_per_cm3": 7.5e+19, "valence_top_at": "Γ", "distance_to_the_next_valence_band_eV": 0.0}, "structure": {"cell": {"a": 6.017}, "sites": [["Sr", "4a", 0, 0, 0], ["S", "4b", 0.5, 0.5, 0.5]], "relaxed_in": "r²SCAN+rVV10", "starting_structure": "a measured one from the Crystallography Open Database"}, "ground_state": {"method": "r²SCAN+rVV10", "program": "dft", "energy_above_hull_meV_per_atom": 0, "magnetic_order": "none"}, "notes_on_the_results": {"notes": ["Three bands meet at the valence top."]}, "run_times": {"this_property": ["r²SCAN+rVV10 single point with band energies, 6 runs (2 atoms, 6×6×6 k-mesh): from 3 s (bands at 45 k-points) to 5 s (bands at 320 k-points) on 4 vCPUs (Intel Xeon), summing to 25 s.", "BoltzTraP2, band interpolation and Boltzmann transport (2 atoms, 4 bands, 404 irreducible k-points): 28 s on 4 vCPUs (Intel Xeon).", "Together these used 3.5 vCPU-minutes."]}}